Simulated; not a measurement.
{"formula": "Ba2LaSbO6", "space_group": "R-3", "property": "Bader charges", "method": {"name": "r²SCAN, with Bader's analysis of the density", "program": "our DFT code", "known_error": "In our tests on over 100 crystals, our DFT code's and VASP's mean charges of an element differed by 0.01 e in the median, and by about 0.3 e at most, in perchlorates, where our DFT code's match a calculation with all the electrons."}, "notes": ["A Bader charge is not an oxidation state: in a salt it's usually smaller, and in an alloy it also counts how the atoms share the space.", "Our own script averages the atoms' charges, and gives any maximum of the density on a bond between two like atoms of a non-metal or metalloid to those atoms.", "The values leave out spin–orbit coupling.", "The remaining notes are on the crystal's structure and ground state.", "The gap in r²SCAN is typically 20 to 30% too narrow, by our tests."], "values": {"mean_charges_e": {"Ba": 1.58, "La": 2.1, "Sb": 3.02, "O": -1.38}, "mean_basin_volumes_Å3": {"Ba": 23.8, "La": 17.5, "Sb": 8.9, "O": 14.6}}, "structure": {"cell": {"a": 6.14, "c": 14.85}, "sites": [["Ba", "6c", 0, 0, 0.2519], ["La", "3a", 0, 0, 0], ["Sb", "3b", 0, 0, 0.5], ["O", "18f", 0.031, 0.4664, 0.2441]], "relaxed_in": "r²SCAN", "starting_structure": "a calculated one from the Materials Project"}, "ground_state": {"method": "r²SCAN", "program": "our DFT code", "energy_above_hull_meV_per_atom": 0, "magnetic_order": "none"}, "run_times": {"this_property": ["Our DFT code, r²SCAN single point with Bader charges (10 atoms, 6×6×6 k-mesh): 9 s on 4 vCPUs (AMD EPYC)."]}}